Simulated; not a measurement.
{"formula": "MgNiCo2O6", "space_group": "P-1", "property": "magnetic ordering temperature, exchange couplings and magnons", "method": {"name": "r²SCAN linear response, with a classical Monte Carlo", "program": "The DFT code and UppASD 6.0.2"}, "notes": ["These values belong to the calculated collinear order, which may well not be the real one, and another order would have others.", "The spins are turned slightly, with all the electrons free to relax, and the energy is mapped on E = −Σ J e·e over pairs of unit vectors, so a positive J favours parallel spins.", "The response leaves out the U with which the crystal was relaxed.", "The model leaves out anisotropy, which can hold a collinear order against a small gain.", "The Curie–Weiss temperature is much rougher than an ordering temperature, and can have the wrong sign where couplings compete.", "A coupling's neighbours are the number of such pairs that an atom of its first site has, on average.", "An element's sites are numbered as they come in the structure.", "The remaining notes are on the crystal's structure and ground state.", "The crystal's structure is within 0.1 Å of space group C2/m.", "In our tests on oxides, the gap in r²SCAN with a U missed measured ones by 0.5 eV on average, and was about as often too wide as too narrow.", "r²SCAN+U can choose the wrong magnetic order, or give one to a crystal that really has none.", "With a U, an order of the d orbitals can distort a crystal far more than it really does."], "caution": "Some of these results are doubtful; see the notes after them.", "structure": {"cell": {"a": 2.852, "b": 5.914, "c": 6.335, "alpha": 103.28, "beta": 102.42, "gamma": 90.19}, "sites": [["Mg", "1a", 0, 0, 0], ["Ni", "1c", 0, 0.5, 0], ["Co", "2i", 0.32, 0.176, 0.6522], ["O", "2i", 0.1498, 0.6241, 0.3345], ["O", "2i", 0.1789, 0.0417, 0.3454], ["O", "2i", 0.4898, 0.2389, 0.9643]], "relaxed_in": "r²SCAN+U (U = 2.4 eV on Ni and 2.3 eV on Co)", "starting_structure": "a calculated one from the Materials Project"}, "values": {"neel_temperature_K": null, "mean_field_temperature_K": null, "curie_weiss_temperature_K": -170, "model_keeps_the_order": false, "magnon_bandwidth_meV": null, "mean_spins_with_what_they_induce_μB": {"Ni": 1.63, "Co": 0.83}, "chief_couplings": [{"pair": "Co–Co", "distance_Å": 2.83, "neighbours": 1, "spins": "opposed", "J_meV": -2.4}, {"pair": "Co–Co", "distance_Å": 2.85, "neighbours": 2, "spins": "opposed", "J_meV": 3.0}, {"pair": "Co–Co", "distance_Å": 2.85, "neighbours": 1, "spins": "parallel", "J_meV": 0.0}, {"pair": "Co–Co", "distance_Å": 5.76, "neighbours": 1, "spins": "parallel", "J_meV": 3.4}, {"pair": "Co–Co", "distance_Å": 7.56, "neighbours": 1, "spins": "opposed", "J_meV": -0.8}, {"pair": "Co–Co", "distance_Å": 7.56, "neighbours": 3, "spins": "parallel", "J_meV": 0.0}, {"pair": "Ni–Ni", "distance_Å": 2.85, "neighbours": 2, "spins": "opposed", "J_meV": 1.2}, {"pair": "Ni–Co", "distance_Å": 2.88, "neighbours": 2, "spins": "opposed", "J_meV": -32.0}, {"pair": "Ni–Co", "distance_Å": 2.91, "neighbours": 2, "spins": "parallel", "J_meV": -2.4}]}, "ground_state": {"method": "r²SCAN+U", "program": "dft", "energy_above_hull_meV_per_atom": 133, "magnetic_order": "antiferromagnetic"}, "notes_on_the_results": {"notes": ["In this calculation it is an insulator. The moment on O1 (0.21 μB) counts as induced, and not as a spin. Induced moments are by Hirshfeld's partitioning.", "All of one atom's couplings add up to: Ni +52.8, Co +28.5 meV. In such a sum each counts as positive where it favours this order. The model fades them out between 7 and 14 Å, and each sum is of the faded ones, though the chief couplings are given whole. In the model, parallel spins lie 39 meV per spin above this order, with the structure held.", "Cooled in UppASD, the model ends in another collinear order, 9.6 meV per spin below this order. That gain is 34.4% of the cooled state's energy. In that state the Co–Co pairs at 2.85 Å that are opposed in this order have a mean cosine of +1.00, and the Ni–Co pairs at 2.91 Å that are parallel in this order have a mean cosine of −1.00.", "In a classical Monte Carlo (UppASD) the cooled state orders at 51 K, against 221 K in mean field. Since that state isn't the collinear order that was calculated, neither of its temperatures is given as a value. Couplings from small turns may not hold so far from the calculated order, so they suggest only that turning some spins would lower it. In one direction its order has next to no stiffness, since its layers or chains are hardly coupled or since couplings cancel, and a lone layer or chain of such spins never quite orders. So the Monte Carlo's figure is only an estimate: the temperature at which the order spreads across the finite sample that was simulated, or across one of its layers. Whether and where the real crystal orders would depend on its anisotropy and on quantum fluctuations, which are left out.", "The response is on a k-mesh of 150 points, with a smearing of 0.05 eV.", "With the same couplings, quantum spins that all had one S would have mean-field and Curie–Weiss temperatures (S + 1)/S times as large as these classical ones. But the model's moments differ in size, and if the real spins do too, no such factor holds.", "For Cr, Mn, Fe and Ni, r²SCAN's couplings are usually too strong (judging by Alaei et al., arXiv:2504.15764). Classical spins order too low, which partly hides that in the temperature.", "The remaining notes are on the crystal's structure and ground state.", "The crystal's relaxation began in space group C2/m with 10 atoms in the primitive cell, and didn't keep that symmetry.", "Another structure of this formula, one from the Materials Project in space group Cm, lies 8 meV per atom below the crystal."]}, "run_times": {"this_property": ["r²SCAN single point (20 atoms, 80 k-points, spin-polarised, light settings): 17 s on 16 vCPUs (Intel Xeon).", "r²SCAN single point with exchange couplings (20 atoms, 150 k-points, spin-polarised): 14 min on 16 vCPUs (Intel Xeon).", "UppASD, classical Heisenberg Monte Carlo temperature scan with the model's ground state (6 spins and 990 couplings per cell, supercells of some thousands of spins): 6.1 min on 2 vCPUs (AMD EPYC).", "Together these used 4.0 vCPU-hours."]}}